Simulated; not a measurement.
{"formula": "CaCu2SiSe4", "space_group": "I-42m", "property": "phonon spectrum", "method": {"name": "harmonic phonons by finite displacements in r²SCAN", "program": "Our DFT code for the forces and phonopy 4.13 for the interpolation, with our own scripts for the force constants and sums", "known_error": "In our tests of r²SCAN, 11 of 136 crystals with a measured structure had an imaginary mode, and in 7 crystals whose lowest mode was at 20i to 73i cm⁻¹, VASP's lay within 9 cm⁻¹ of it."}, "notes": ["The force constants are from frozen waves at 4 distinct wavevectors, on a superlattice that is at least 12 Å across.", "The LO–TO splitting is from Born charges and ε∞ found by perturbation theory in our DFT code with r²SCAN.", "The optical frequencies at Γ are without the shift of the longitudinal modes.", "The zone's boundary is listed only where a wave doubles the cell.", "The dispersion's lines are in the reciprocal axes of the conventional cell, and run from Γ up to the wave that doubles the primitive cell. A point with * is interpolated, which is least sure for the lowest branches, and can make a real mode imaginary. At ζ = 0 the longitudinal modes have their shift for that direction. A mode with * that lies below the lowest calculated one may be the interpolation's own error.", "A negative frequency is an imaginary one.", "Wavevectors q are in the reciprocal axes of the conventional cell.", "The remaining notes are on the crystal's structure and ground state.", "r²SCAN puts Cu's and Ag's filled d levels too high, so such a compound's gap is typically 0.6 to 1.1 eV too narrow, and can close."], "caution": "Some of these results are doubtful; see the notes after them.", "structure": {"cell": {"a": 6.155, "c": 9.747}, "sites": [["Ca", "2a", 0, 0, 0], ["Cu", "4d", 0, 0.5, 0.25], ["Si", "2b", 0, 0, 0.5], ["Se", "8i", 0.2103, 0.2103, 0.3605]], "relaxed_in": "r²SCAN", "starting_structure": "a calculated one from the Alexandria database"}, "values": {"has_imaginary_modes": true, "most_imaginary_frequency_cm-1": -43, "most_imaginary_at": "q = (1/2, 0, 1/2)", "highest_frequency_cm-1": 435, "optical_frequencies_at_gamma_cm-1": [39, 39, 61, 75, 94, 94, 122, 145, 154, 154, 160, 172, 185, 185, 203, 206, 206, 227, 403, 403, 411], "highest_longitudinal_frequency_at_gamma_cm-1": 435, "frequencies_at_zone_boundary_cm-1": {"q = (1/2, 0, 1/2)": [-43, 34, 58, 60, 71, 75, 81, 107, 116, 118, 123, 134, 151, 167, 170, 178, 186, 190, 198, 223, 243, 411, 413, 425], "q = (1/2, 1/2, 0)": [19, 33, 40, 52, 54, 58, 73, 77, 119, 122, 138, 145, 165, 171, 173, 181, 186, 186, 207, 212, 234, 408, 422, 425], "q = (0, 0, 1)": [22, 30, 30, 52, 52, 57, 88, 88, 91, 120, 146, 148, 154, 154, 178, 186, 186, 204, 213, 213, 228, 416, 416, 435]}, "dispersion_cm-1": {"(ζ, 0, 0)": {"ζ = 0": [0, 0, 0, 39, 39, 61, 75, 94, 94, 123, 145, 154, 156, 160, 172, 185, 193, 203, 206, 222, 227, 403, 411, 418], "ζ = 1/4*": [-33, 28, 39, 50, 59, 66, 83, 93, 98, 125, 135, 140, 152, 165, 178, 181, 188, 192, 210, 218, 237, 406, 413, 418], "ζ = 1/2*": [-48, 50, 56, 62, 67, 70, 81, 107, 114, 122, 125, 127, 151, 166, 173, 181, 184, 190, 199, 222, 244, 412, 418, 419], "ζ = 3/4*": [-41, 52, 53, 57, 58, 60, 80, 95, 103, 123, 134, 146, 152, 160, 181, 183, 186, 190, 200, 220, 239, 415, 417, 429], "ζ = 1": [22, 30, 30, 52, 52, 57, 88, 88, 91, 120, 146, 148, 154, 154, 178, 186, 186, 204, 213, 213, 228, 416, 416, 435]}, "(ζ, ζ, 0)": {"ζ = 0": [0, 0, 0, 39, 39, 61, 75, 94, 94, 123, 145, 154, 156, 160, 172, 185, 193, 203, 206, 222, 227, 403, 411, 418], "ζ = 1/8*": [20, 21, 23, 40, 43, 62, 86, 90, 96, 125, 140, 145, 155, 162, 178, 185, 191, 193, 206, 220, 235, 406, 412, 417], "ζ = 1/4*": [4, 34, 42, 44, 63, 71, 78, 84, 109, 129, 130, 138, 153, 165, 178, 183, 184, 187, 207, 220, 239, 412, 413, 417], "ζ = 7/24*": [-6, 38, 45, 46, 63, 73, 77, 82, 108, 126, 131, 143, 153, 167, 175, 184, 184, 185, 207, 220, 239, 412, 415, 418], "ζ = 3/8*": [5, 42, 46, 47, 60, 62, 76, 78, 112, 121, 138, 144, 160, 170, 172, 182, 183, 185, 207, 217, 236, 409, 419, 422], "ζ = 1/2": [19, 33, 40, 52, 54, 58, 73, 77, 119, 122, 138, 145, 165, 171, 173, 181, 186, 186, 207, 212, 234, 408, 422, 425]}, "(0, 0, ζ)": {"ζ = 0": [0, 0, 0, 39, 39, 61, 81, 94, 94, 132, 145, 154, 154, 160, 172, 185, 185, 206, 206, 212, 227, 403, 403, 435], "ζ = 1/4*": [15, 15, 27, 39, 39, 60, 77, 93, 93, 131, 146, 155, 155, 157, 174, 185, 185, 207, 207, 211, 227, 405, 405, 435], "ζ = 1/2*": [25, 25, 42, 42, 43, 59, 71, 91, 91, 128, 148, 152, 155, 155, 176, 185, 185, 208, 210, 210, 228, 409, 409, 435], "ζ = 3/4*": [29, 29, 33, 49, 49, 58, 83, 89, 89, 123, 147, 148, 154, 154, 177, 185, 185, 205, 212, 212, 228, 414, 414, 435], "ζ = 1": [22, 30, 30, 52, 52, 57, 88, 88, 91, 120, 146, 148, 154, 154, 178, 186, 186, 204, 213, 213, 228, 416, 416, 435]}}, "density_of_states": {"bin_width_cm-1": 25, "percent_of_modes": [1, 8, 13, 8, 6, 11, 9, 15, 8, 4, 0, 0, 0, 0, 0, 0, 11, 2], "percent_imaginary": 3.7}, "mean_frequency_cm-1": null, "zero_point_energy_meV_per_atom": null, "vibrational_entropy_J_per_K_mol_atoms": null, "isochoric_heat_capacity_J_per_K_mol_atoms": null}, "ground_state": {"method": "r²SCAN", "program": "our DFT code", "energy_above_hull_meV_per_atom": 64, "magnetic_order": "none"}, "notes_on_the_results": {"notes": ["There are imaginary modes at 1 of the 4 wavevectors that were calculated. The lowest calculated mode is 43i cm⁻¹ at q = (1/2, 0, 1/2). It has 52% of its kinetic energy on Se and 44% on Ca. Ca moves furthest. So the crystal would distort at 0 K, unless zero-point motion prevents it. Heat can make such a structure stable, which harmonic phonons can't show.", "The sums over the modes don't count as values, since they need every mode to be real. With every imaginary mode, which is 3.7% of all, taken as a real one of the same size, the sums over the zone give a mean frequency of 164 cm⁻¹, a zero-point energy of 30.5 meV per atom, and at 298 K an entropy of 37.8 and a heat capacity of 23.2 J/(K·mol of atoms). The lowest gap in the spectrum runs from 244 to 403 cm⁻¹."]}, "run_times": {"this_property": ["Our DFT code, r²SCAN single point, 11 runs (8 atoms, 128 k-points): 15 to 26 s each on 4 vCPUs (AMD EPYC), summing to 4.3 min.", "Our DFT code, r²SCAN single point, 24 runs (16 atoms, 64 k-points): 15 to 24 s each on 16 vCPUs (AMD EPYC), summing to 7.7 min.", "Our DFT code, r²SCAN DFPT permittivity and Born charges with their ground state (8 atoms, 75 k-points, further k-points of its own for the field's response): 64 s on 4 vCPUs (AMD EPYC).", "phonopy, phonon spectrum and thermal properties from given force constants (8 atoms): 2 s on 4 vCPUs (AMD EPYC).", "phonopy, phonon density of states from given force constants (8 atoms): 2 s on 4 vCPUs (AMD EPYC).", "phonopy, phonon dispersion from given force constants (8 atoms): 1 s on 4 vCPUs (AMD EPYC).", "Together these used 2.4 vCPU-hours."]}}